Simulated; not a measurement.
{"film": "amorphous In–Ga–Zn oxide (In:Ga:Zn = 3:2:1)", "defect": "one added F", "series": "Added F atoms in amorphous In–Ga–Zn oxide (In:Ga:Zn = 3:2:1), from site to site", "method": "Plane-wave PAW DFT in our DFT code, at the one k-point (¼, ¼, ¼) and at the film's own fixed lattice. r²SCAN found the structures, with the middle of a smooth cutoff at 330 eV in the searches and then at 540 eV. HSE06, DD-PBE0 and HISS are single points at those structures, at 510 eV. DD-PBE0 has 1/ε∞ = 0.267 of exact exchange, by the film's calculated ε∞, and HISS is a double range-separated hybrid. An even number of electrons was relaxed without spin, and then tested for a lower magnetic state in r²SCAN, but not in the hybrids. \"HSE06, relaxed\" is no single point, but has each structure converged again in HSE06. At each charge DFT relaxed starting structures about the site. Where a first round of those gave a form of the wanted sort, with an even number of electrons, a learned potential proposed more. The lowest form of that sort was taken, which needn't be the lowest in the cell. Where hops were searched, it then settled, step by step, into any lower minimum that it reaches with its charge kept, either over less than 0.2 eV or, if that minimum is no hop away, by a way no higher than its lowest hop. The film wasn't annealed about it. Only the ion F⁻ was searched, between the film's atoms or in the place of an O that it pushes out. The first starts lay within about 3.5 Å of the chosen O, and were followed wherever they relaxed to. A formation energy has the Fermi level at the same method's conduction edge, counts F from ½F₂ at rest, and has Kumagai and Oba's correction for a charge's images. The edges are from a 2×2×2 mesh through Γ. Electrons that spread over more than a quarter of the atoms are the band's, and give no value. Atoms' charges and spins, lengths and harmonic wavenumbers are r²SCAN's, the last with all but the defect's own atoms held. A free energy adds the ideal gases, those atoms' modes and an O₂'s spin states, less the chosen O's three modes for each O of the film that those atoms include or replace, and no other change in the film's vibrations or edges. To see whether the glass itself had relaxed, each of r²SCAN's forms was undone and relaxed, which can miss a gain. A form one hop away wasn't, and may include one. It's the end of a hop that was recorded, and others may end lower. In, Ga and Zn count as bonded to O, F or N within 2.65, 2.35 and 2.5 Å, and to Cl within 0.35 more. Two anions are bonded within 2.1 Å, or 2.3 with Cl. A metal's count of O leaves out an added O₂. Its bond to O is broken or made if it passes that length by 0.15 Å on both sides. Coordinates are in Å from the middle of the defect's anions, or from the O that has most of a lone hole, as are a form's distances to the chosen site and to other forms. The film's change leaves out any atom that is added or taken out, with its bonds.", "film's_making": "The film is modelled by 8 cubic, periodic and stoichiometric cells of 174 atoms, with no surface and no hydrogen of their own. A learned potential cooled each from a melt, at 10 K/ps from 1,900 to 700 K, at no pressure. r²SCAN relaxed the cells to zero pressure, though a cube keeps a shear stress of about 1 GPa, and aged them: it put a vacancy (neutral, and +2) or a proton at each O, or a hydride beside each metal atom, relaxed, undid that and relaxed again, and kept any form that was over 0.04 eV lower with no O–O or metal–metal bond. A wider search can still find lower ones. A sputtered or ALD film isn't made so, and its structure may differ.", "known_errors": "At 30 sites of ten such defects in three compositions, r²SCAN's search was repeated with up to twice the starts and other random shakes. Of their 55 forms, 51 kept their energy within 0.05 eV. The other four differed by 0.3 to 0.5 eV (20 to 35% of r²SCAN's mean gap), two each way, so a search can miss a lower form. In cells four times as large, relaxed again in r²SCAN at the lower cutoff and with no new search, 55 formation energies moved by 0.13 eV, and 39 levels by 0.12 (root mean squares; both about 9% of that gap). Those of charged added O, of two holes and of two trapped electrons moved by up to 0.5. At the same structures, 16 r²SCAN levels differed in VASP by 0.04 eV, and 47 formation energies by 0.08 (root mean squares; 3 and 6% of that gap).", "lab_check": "No energy or level of this defect in an amorphous film was compared with a measurement, so those and their trends with composition are unchecked. In crystals, the enthalpies of making ZnF₂ and GaF₃ from their metals' oxides and F₂, with O₂ given off, were compared with measured ones, at 298 K and with r²SCAN's harmonic modes. HSE06's were 2.5% off (0.05 eV for each F; a root mean square), within our bar of 0.2 eV, r²SCAN's and DD-PBE0's 3%, and HISS's 6%. HSE06's gap of amorphous InGaZnO₄ is 21% under measured ones, and DD-PBE0's and HISS's are 8 to 9% over.", "cell": {"atoms": "In36 Ga24 Zn12 O102", "side_Å": 12.99, "film's_density_g/cm³": 6.15}, "site": "cell 3, site 141, an O that was chosen at random, apart from its cell's others", "cell's_gap_eV": {"r²SCAN": 1.45, "HSE06": 2.5, "DD-PBE0": 3.36, "HISS": 3.44, "HSE06, relaxed": 2.59}, "calculated_static_permittivity_in_the_correction": 14.0, "charges": [{"charge": "−1", "starting_structures": "45", "it_is": "a fluoride ion", "its_anions": [{"atom": "F", "its_metals_(and_how_many_O_each_has)": "In at 2.11 Å (5 O), Zn at 2.23 Å (4 O), In at 2.28 Å (6 O), Zn at 2.37 Å (5 O)", "Bader_charge_e": -0.79}], "from_the_chosen_site_Å": 4.5, "film's_change": {"furthest_move": "O by 0.39 Å"}, "atoms_within_3.5_Å_xyz": "F 0.00 0.00 0.00; In 0.46 -1.13 -1.72; Zn 2.13 0.15 0.67; In -0.40 2.22 -0.28; Zn -2.19 -0.87 0.33; O -1.42 -0.16 1.98; O 1.34 1.95 0.86; O 2.28 -0.17 -1.32; O -0.06 1.12 -2.41; O -1.67 -1.32 -1.68; O -2.37 1.19 -0.65; O 0.63 -2.82 -0.43; O 1.75 -1.24 2.06; In -0.22 -1.48 2.97; Zn 2.10 1.57 -2.14; In -2.17 0.52 -2.68", "its_own_atoms'_wavenumbers_cm⁻¹": [435, 306, 246], "formation_energy_eV": {"r²SCAN": -2.53, "HSE06": -2.51, "DD-PBE0": -2.93, "HISS": -3.27, "HSE06, relaxed": -2.56}, "of_which_the_images'_correction_in_r²SCAN_eV": 0.09, "to_add_for_a_free_energy_eV": {"against": "1 bar of F₂", "100 °C": 0.34, "250 °C": 0.47}}], "note_on_the_runs": "A run of rough relaxations has up to four, with the time of all and the steps of the longest.", "run_times": ["rough r²SCAN relaxations of a search, in our DFT code, 13 runs (174 to 175 atoms): 102 to 926 s each on 4 vCPUs (AMD EPYC, Intel Xeon).", "relaxations with a learned potential, and not DFT (175 atoms): 8 s on one shared H100.", "r²SCAN relaxation and single point, in our DFT code, 2 runs (174 to 175 atoms): 190 to 363 s each on 8 vCPUs (AMD EPYC, AMD EPYC 9755).", "single points in HSE06, DD-PBE0, HISS, with the search for lower states, in our DFT code (175 atoms): 41 s on one H100.", "HSE06 relaxation and single point, in our DFT code (175 atoms): 25 s on one H100.", "r²SCAN force constants by finite differences, in our DFT code, 2 runs (174 to 175 atoms): 163 to 211 s each on 8 vCPUs (AMD EPYC).", "the molecule F₂ in each method, with its modes, in our DFT code (2 atoms): 270 s on 8 vCPUs (AMD EPYC).", "rough r²SCAN relaxations of a search, in our DFT code (174 atoms): 66 s on 8 vCPUs (AMD EPYC).", "single points in HSE06, DD-PBE0, HISS, with the search for lower states, in our DFT code (174 atoms): 47 s on one H200.", "HSE06 relaxation and single point, in our DFT code (174 atoms): 20 s on one H200.", "single points in r²SCAN, HSE06, DD-PBE0, HISS, with the search for lower states, in our DFT code (174 atoms): 126 s on one H200.", "single points in HSE06, with the search for lower states, in our DFT code (174 atoms): 36 s on one H200."]}